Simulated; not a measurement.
{"material": "P4/mmm MnGa(001) on Fm-3m LaS(100)", "family": "joints between two conductors", "design": {"substrate": "LaS", "film": "MnGa", "fit": 1}, "method": "One abrupt interface between two stoichiometric slabs in vacuum, at 0 K, with the film strained to the substrate. Indices are on the axes of each space group's standard setting. Each crystal was relaxed beforehand in r²SCAN+rVV10 in VASP. The learned potential PET-MAD ranked its faces and endings, and with D3 chose the arrangement, and but for magnetic metals and some other magnets set the film's thinning and inner displacements and each slab's far face, which DFT holds as they are. r²SCAN+rVV10 in our DFT code (PAW, 480 eV, dipole correction) relaxed up to 6 Å on each side of the interface, and the same atoms of each slab alone, for up to three pairs of endings. The values are those of the pair with the highest work of separation less the cost of its two cuts, which is the potential's less what the bare slabs gain in DFT.", "check_against_measurements": {"summary": "The works were compared with published values for 30 pairs. The 6 pairs of solid elements, whose values rest on estimated surface energies, were 0.27 J/m² off (root mean square), but the 24 of a metal on a carbide, nitride or boride, mostly measured as liquid drops and then raised by 28% (the median by which the solid metals' calculated surface energies exceed their liquids' measured surface tensions), were 1.3 J/m² too high on average, and their differences hardly beat predicting none (1.15 against 1.26 J/m²). The work functions of 41 faces, nearly all of elements, were 0.31 eV off, and 0.11 eV too low on average. Works between other compounds, and the distance, are unchecked. About a fifth of the library was added after this comparison: most of its magnets, ordered alloys and semimetals, every crystal of over 24 atoms, and those with Pr, Nd or a noble gas.", "properties": {"work of separation": {"bar": "missed, with an error in a change of 1.18 J/m², against a bar of 0.45 and 1.44 for predicting no change", "least_change_taken_as_resolved": "1.45 J/m²"}, "contact potential": {"bar": "missed, with an error in a change of 0.41 eV, against a bar of 0.30 and 0.82 for predicting no change", "least_change_taken_as_resolved": "0.45 eV"}}}, "warnings": ["r²SCAN often makes a magnetic metal's moments too large, as it may MnGa's.", "Nothing tests how far the two crystals would react in time, or whether this interface could be grown. Other faces, endings or oxygen contents can give very different values."], "caution": "Some of these results are doubtful; see the notes after them.", "substrate": {"formula": "LaS", "space_group": "Fm-3m", "lattice_lengths_A": [5.866, 5.866, 5.866], "face": "(100)", "cells_in_the_ending": 1, "outer_planes_before_relaxing": "LaS, LaS at 2.9 Å", "on_the_relaxed_bare_face": "each element's outermost atom lies at a depth of 0.0 Å for S and 0.3 Å for La", "bare_work_function_eV": 2.07}, "film": {"formula": "MnGa", "space_group": "P4/mmm", "lattice_lengths_A": [2.766, 2.766, 3.642], "face": "(001)", "cells_in_the_ending": 1, "outer_planes_before_relaxing": "Ga, Mn at 1.8 Å", "on_the_relaxed_bare_face": "each element's outermost atom lies at a depth of 0.0 Å for Ga and 1.8 Å for Mn", "note": "The lattice lengths are the unstrained crystal's, and the bare levels the strained film's.", "bare_work_function_eV": 4.77}, "fit": "9 cells of MnGa(001) on 4 of LaS(100), with [010] along [011], in 68.8 Å² and 104 atoms; the film is strained by +0.0% and +0.0% in the plane and +0.0% along its normal", "values": {"work_of_separation_J_per_m2": 1.65, "shortest_distance_across_A": 3.04, "contact_potential_eV": 2.7}, "standard_errors": {}, "definitions": {"work_of_separation_J_per_m2": "The energy to part the interface into two relaxed slabs, with the film still strained.", "shortest_distance_across_A": "The shortest distance between an atom of the substrate and one of the film.", "contact_potential_eV": "The film's work function less the substrate's, on the bare faces that join."}, "search": ["the learned potential PET-MAD, with D3's dispersion, relaxed 32 placings of 2 pairs of endings, and has a work of separation of 1.66 J/m² for this one", "LaS ends, before relaxing and in one cell of its face, in LaS, LaS at 2.9 Å", "MnGa ends, before relaxing and in one cell of its face, in Ga, Mn at 1.8 Å", "the potential has no spin, and was given V in place of Mn", "in the search, magnetic MnGa kept its bulk's structure throughout"], "other_endings": ["in the same DFT with MnGa ending in Mn, Ga at 1.8 Å, which ranks 0.21 J/m² behind: contact potential +1.95 eV and work of separation 1.44 J/m², with a bare work function of 4.02 eV for MnGa and Mn–S nearest across (its joined cell's furthest atom, of Mn, moved 0.44 Å)"], "bonding": "shortest distance across 3.04 Å (Ga–La, the film's atom first); contacts within 1.17 times their covalent radii and 0.7 Å of both atoms' shortest: Ga–La 13.1 per nm² at 3.04–3.34 Å", "magnetism": ["bulk MnGa is antiferromagnetic, with 3.4 µB on Mn, which came lowest from 6 collinear starts in VASP's r²SCAN before it was relaxed, by 32 meV for each magnetic atom; longer and non-collinear orders weren't tried, and the real crystal's may differ", "in our DFT code's spheres, which differ from VASP's, its magnetic atoms nearest the interface have 3.4 to 3.6 µB on Mn, against 3.4 µB on Mn at the bare face; inside the slab they have 3.4 µB on Mn", "MnGa's cells are counted as magnetic ones, and its slab's moments needn't cancel", "with spins started as in the bulk, the joined cell has 8.7 µB, and its parts 8.1"], "moments_of_the_structures_atoms_bohr_magnetons": [0.0, 0.0, 0.0, 0.0, 0.0, 0.0, 0.02, -0.0, 0.0, 0.0, 0.0, 0.0, 0.0, 0.0, 0.0, -0.0, 0.0, 0.0, 0.0, 0.0, 0.0, -0.0, 0.01, -0.0, 0.0, 0.0, 0.0, 0.0, 0.0, 0.0, 0.02, -0.0, 3.91, 0.02, -3.35, 0.01, 3.42, -0.0, -3.55, 0.07, 3.91, 0.02, -3.35, 0.01, 3.42, -0.0, -3.55, 0.06, 3.92, 0.02, -3.34, 0.01, 3.39, -0.0, -3.44, 0.06, 3.91, 0.02, -3.34, 0.01, 3.41, 0.0, -3.4, 0.04, 3.91, 0.02, -3.34, 0.01, 3.41, -0.0, -3.4, 0.07, 3.91, 0.02, -3.35, 0.01, 3.42, -0.0, -3.55, 0.07, 3.91, 0.02, -3.34, 0.01, 3.41, -0.0, -3.4, 0.07, 3.91, 0.02, -3.34, 0.01, 3.41, -0.0, -3.4, 0.06, 3.91, 0.02, -3.35, 0.01, 3.42, -0.0, -3.55, 0.06], "structure": {"cell_A": [[8.295, 0.0, 0.0], [0.0, 8.295, 0.0], [0.0, 0.0, 38.4]], "symbols": "La S La S La S La S La S La S La S La S La S La S La S La S La S La S La S La S Mn Ga Mn Ga Mn Ga Mn Ga Mn Ga Mn Ga Mn Ga Mn Ga Mn Ga Mn Ga Mn Ga Mn Ga Mn Ga Mn Ga Mn Ga Mn Ga Mn Ga Mn Ga Mn Ga Mn Ga Mn Ga Mn Ga Mn Ga Mn Ga Mn Ga Mn Ga Mn Ga Mn Ga Mn Ga Mn Ga Mn Ga Mn Ga Mn Ga Mn Ga Mn Ga Mn Ga", "substrate_atoms": 32, "positions_from_the_learned_potential_A": [[2.07, 2.08, 6.98], [8.29, 0.01, 6.74], [8.3, 0.0, 9.78], [2.07, 2.08, 9.79], [2.07, 2.07, 12.69], [0.0, 8.29, 12.82], [0.0, 8.29, 16.08], [2.08, 2.07, 15.52], [2.07, 6.23, 6.98], [8.29, 4.15, 6.74], [8.3, 4.15, 9.78], [2.07, 6.23, 9.79], [2.07, 6.21, 12.69], [0.0, 4.14, 12.81], [8.3, 4.14, 16.27], [2.08, 6.21, 15.52], [6.22, 2.08, 6.98], [4.15, 0.01, 6.74], [4.15, 0.0, 9.78], [6.22, 2.08, 9.79], [6.23, 2.08, 12.69], [4.15, 8.29, 12.8], [4.15, 8.29, 15.94], [6.23, 2.06, 15.52], [6.22, 6.23, 6.98], [4.15, 4.15, 6.74], [4.15, 4.15, 9.78], [6.22, 6.23, 9.79], [6.23, 6.21, 12.7], [4.15, 4.14, 12.82], [4.15, 4.14, 16.09], [6.23, 6.21, 15.52], [2.75, 4.13, 31.66], [4.13, 2.75, 29.84], [2.75, 4.13, 28.02], [4.13, 2.75, 26.2], [2.75, 4.13, 24.38], [4.13, 2.75, 22.56], [2.75, 4.13, 20.74], [4.13, 2.75, 18.91], [5.51, 4.13, 31.66], [6.9, 2.75, 29.84], [5.51, 4.13, 28.02], [6.9, 2.75, 26.2], [5.51, 4.13, 24.38], [6.9, 2.75, 22.56], [5.51, 4.13, 20.74], [6.9, 2.75, 18.91], [8.28, 4.13, 31.66], [1.37, 2.75, 29.84], [8.28, 4.13, 28.02], [1.37, 2.75, 26.2], [8.28, 4.13, 24.38], [1.37, 2.75, 22.56], [8.28, 4.13, 20.74], [1.37, 2.75, 18.91], [2.75, 1.36, 31.66], [4.13, 8.28, 29.84], [2.75, 1.36, 28.02], [4.13, 8.28, 26.2], [2.75, 1.36, 24.38], [4.13, 8.28, 22.56], [2.75, 1.36, 20.74], [4.13, 8.28, 18.91], [5.51, 1.36, 31.66], [6.9, 8.28, 29.84], [5.51, 1.36, 28.02], [6.9, 8.28, 26.2], [5.51, 1.36, 24.38], [6.9, 8.28, 22.56], [5.51, 1.36, 20.74], [6.9, 8.28, 18.91], [8.28, 1.36, 31.66], [1.37, 8.28, 29.84], [8.28, 1.36, 28.02], [1.37, 8.28, 26.2], [8.28, 1.36, 24.38], [1.37, 8.28, 22.56], [8.28, 1.36, 20.74], [1.37, 8.28, 18.91], [2.75, 6.89, 31.66], [4.13, 5.51, 29.84], [2.75, 6.89, 28.02], [4.13, 5.51, 26.2], [2.75, 6.89, 24.38], [4.13, 5.51, 22.56], [2.75, 6.89, 20.74], [4.13, 5.51, 18.91], [5.51, 6.89, 31.66], [6.9, 5.51, 29.84], [5.51, 6.89, 28.02], [6.9, 5.51, 26.2], [5.51, 6.89, 24.38], [6.9, 5.51, 22.56], [5.51, 6.89, 20.74], [6.9, 5.51, 18.91], [8.28, 6.89, 31.66], [1.37, 5.51, 29.84], [8.28, 6.89, 28.02], [1.37, 5.51, 26.2], [8.28, 6.89, 24.38], [1.37, 5.51, 22.56], [8.28, 6.89, 20.74], [1.37, 5.51, 18.91]], "relaxed_positions_A": [[2.07, 2.08, 6.98], [8.29, 0.01, 6.74], [8.3, 0.0, 9.78], [2.07, 2.08, 9.79], [2.07, 2.07, 12.67], [0.0, 8.29, 12.84], [-0.0, 8.29, 16.09], [2.08, 2.06, 15.5], [2.07, 6.23, 6.98], [8.29, 4.15, 6.74], [8.3, 4.15, 9.78], [2.07, 6.23, 9.79], [2.07, 6.21, 12.67], [0.0, 4.14, 12.84], [8.3, 4.14, 16.1], [2.08, 6.22, 15.5], [6.22, 2.08, 6.98], [4.15, 0.01, 6.74], [4.15, 0.0, 9.78], [6.22, 2.08, 9.79], [6.23, 2.07, 12.67], [4.15, 8.29, 12.83], [4.15, 8.29, 16.03], [6.22, 2.06, 15.5], [6.22, 6.23, 6.98], [4.15, 4.15, 6.74], [4.15, 4.15, 9.78], [6.22, 6.23, 9.79], [6.23, 6.21, 12.67], [4.15, 4.14, 12.84], [4.15, 4.14, 16.09], [6.22, 6.22, 15.5], [2.75, 4.13, 31.7], [4.13, 2.75, 29.88], [2.75, 4.13, 28.06], [4.13, 2.75, 26.24], [2.75, 4.13, 24.41], [4.13, 2.75, 22.58], [2.76, 4.13, 20.72], [4.13, 2.63, 18.82], [5.52, 4.13, 31.7], [6.9, 2.75, 29.88], [5.52, 4.13, 28.06], [6.9, 2.75, 26.24], [5.52, 4.13, 24.41], [6.9, 2.75, 22.58], [5.51, 4.13, 20.72], [6.92, 2.77, 18.81], [8.28, 4.13, 31.7], [1.37, 2.75, 29.88], [8.28, 4.13, 28.06], [1.37, 2.75, 26.24], [8.28, 4.13, 24.41], [1.36, 2.75, 22.58], [8.28, 4.13, 20.79], [1.34, 2.77, 18.81], [2.75, 1.36, 31.7], [4.13, 8.28, 29.88], [2.75, 1.36, 28.06], [4.13, 8.28, 26.24], [2.75, 1.36, 24.41], [4.13, 8.28, 22.57], [2.72, 1.39, 20.78], [4.13, 8.28, 19.07], [5.52, 1.36, 31.7], [6.9, 8.28, 29.88], [5.52, 1.36, 28.06], [6.9, 8.28, 26.24], [5.52, 1.36, 24.41], [6.9, 8.28, 22.58], [5.54, 1.39, 20.78], [6.78, 8.28, 18.82], [8.28, 1.36, 31.7], [1.37, 8.28, 29.88], [8.28, 1.36, 28.06], [1.37, 8.28, 26.24], [8.28, 1.36, 24.41], [1.37, 8.28, 22.58], [8.28, 1.36, 20.72], [1.49, 8.28, 18.83], [2.75, 6.89, 31.7], [4.13, 5.51, 29.88], [2.75, 6.89, 28.06], [4.13, 5.51, 26.24], [2.75, 6.89, 24.41], [4.13, 5.51, 22.58], [2.72, 6.87, 20.78], [4.13, 5.63, 18.82], [5.52, 6.89, 31.7], [6.9, 5.51, 29.88], [5.52, 6.89, 28.06], [6.9, 5.51, 26.24], [5.52, 6.89, 24.41], [6.9, 5.51, 22.58], [5.54, 6.87, 20.78], [6.92, 5.49, 18.81], [8.28, 6.89, 31.7], [1.37, 5.51, 29.88], [8.28, 6.89, 28.06], [1.37, 5.51, 26.24], [8.28, 6.89, 24.41], [1.36, 5.51, 22.58], [8.28, 6.9, 20.72], [1.34, 5.49, 18.81]], "largest_force_eV_per_A": 0.072}, "notes_on_the_results": {"warnings": ["Real MnGa of this structure is a ferromagnet (arXiv:1309.0298), unlike this order."]}, "run_times": ["structure search with the learned potential PET-MAD and D3 (104 atoms): 136 s on 16 vCPUs (AMD EPYC).", "r²SCAN+rVV10 relaxation of a slab in our DFT code, 5 runs (32 to 104 atoms): 23 to 875 s each on 16 vCPUs (AMD EPYC).", "r²SCAN+rVV10 single point of a slab in our DFT code, 2 runs (104 atoms): 267 to 270 s each on 60 vCPUs (AMD EPYC, Intel Xeon).", "r²SCAN+rVV10 single point of a slab in our DFT code, 3 runs (32 to 72 atoms): 12 to 26 s each on 16 vCPUs (AMD EPYC)."]}